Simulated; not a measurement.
{"title": "GeH₂* → GeH* + H*, bridging the two atoms of one dimer (Ge and Ge) on Si(001)-2×1, with its top layer of Ge", "sort": "decomposition of an adsorbed fragment", "process": "epitaxy on Si from the vapour, or its doping, pretreatment or contamination", "equation": "GeH₂* → GeH* + H*", "surface": "Si(001)-2×1, with its top layer of Ge: rows of dimers, eight to a cell. It is clean but for the reacting site. The site is the two atoms of one dimer (Ge and Ge), which the group bridges. In the equation, * marks a group on the surface.", "series": [{"series": "decomposition of an adsorbed fragment, as the reaction changes (crystal: Si; face: (001)-2×1; cover of the other sites: none; top layers: with its top layer of Ge; bridging the two atoms of one dimer (Ge and Ge))", "what_changes": "the reaction", "here": "GeH₂* → GeH* + H*"}, {"series": "decomposition of an adsorbed fragment, as the top layers change (reaction: GeH₂* → GeH* + H*; crystal: Si; face: (001)-2×1; cover of the other sites: none; site: the two atoms of one dimer, bridged)", "what_changes": "the top layers", "here": "with its top layer of Ge, bridging the two atoms of one dimer (Ge and Ge)"}, {"series": "decomposition of an adsorbed fragment, as the site changes (reaction: GeH₂* → GeH* + H*; crystal: Si; face: (001)-2×1; cover of the other sites: none; top layers: with its top layer of Ge)", "what_changes": "the site", "here": "bridging the two atoms of one dimer (Ge and Ge)"}], "method": {"slab": "The slab has 7 atomic layers, and was built at the bulk's r²SCAN+rVV10 lattice constants. Its lowest two layers are held, as is the underside's ending of H. The top's reconstruction and cover were chosen, and weren't tested against others. For this record DFT relaxed all but the 64 held atoms of the slab's 147 (Ge₁₇Si₉₆H₃₄), in a periodic cell of 15.37 by 15.37 Å at 90° (2.36 nm²) that is 25 Å high.", "dft": "Plane-wave PAW DFT in our DFT code, with a cutoff of 510 eV (around which the plane waves fade out), the single k-point (0.25, 0.25), Gaussian smearing of 0.02 eV and a dipole correction. Structures were converged on r²SCAN+rVV10's own forces, to 0.03 eV/Å unless a doubt says otherwise, by our optimiser, in which a learned potential only chooses the next point. Each energy is then a single point with a search for lower electronic states, magnetic ones included. The values in HSE06-D3(BJ), rev-vdW-DF2 and RPBE are such single points on r²SCAN+rVV10's structures, and not those methods' own minima or saddles. RPBE has no dispersion term, so can put a state that dispersion binds, as it does a large adsorbed molecule, far too high.", "search": "Paths were searched with the potential PET-MAD (PET-MAD-S 1.6, learned from r²SCAN without spin), with D3(BJ) added. From 4 choices of reacting atoms it relaxed 98 poses with the bonds half made, tried to climb from 4 of them to saddles, and drove the bonds from 10 other starts, and found 14 paths, repeats included. 2 of the lowest paths were then tried in DFT. The record gives one that runs downhill from the gas if there is one, and otherwise the lowest, preferring those without side reactions. Each saddle has a negative curvature in DFT, and was followed down on both sides. A lower path, or another reaction altogether, may exist.", "zero_point_terms": "They are harmonic, from the vibrations of 9 atoms at and around the reacting bonds, with all the others held. Each is for r²SCAN+rVV10's own states, and needn't suit a method whose value is between others.", "warnings": "The optimiser's points go through the program's interface for dynamics, which can warn of a trajectory's energy whenever the search jumps to an unrelated structure. A real change of electronic state at a given structure shows against its single point, and is then listed as a doubt."}, "known_errors": ["This sort of step missed our check against measurements. Against a barrier that we estimated from the measured lifetime of SiH₃ on Si(001) and an assumed prefactor, with zero-point terms added and the lowest of our mechanisms, r²SCAN+rVV10 was 0.34 eV too low (36% of its size). On the same structures the error was 0.34 eV (37%) in HSE06-D3(BJ), 0.53 eV (56%) in rev-vdW-DF2, 0.40 eV (43%) in RPBE.", "In 94 random steps of this kind, a second search with two to four times the tries found a path more than 0.1 eV lower, or one with no barrier, in 6, where barriers averaged 1.0 eV. Six slower ones hadn't ended, and neither search can find a mechanism that wasn't among its routes.", "On our structures, mostly of non-metals, VASP's single points repeated 133 of r²SCAN+rVV10's barriers to 0.008 eV on average (1% of their mean size), and 159 reaction energies to 0.012 eV (1%). A finer k-mesh moved such values by under 0.01 eV on average (under 1%), and by 0.17 eV at most.", "Energies are electronic ones, extrapolated to no smearing, with no zero-point, thermal or entropy terms and no spin–orbit coupling. They hold for this slab and coverage, and the slab's size wasn't varied for this case."], "doubts": ["Some of these results are doubtful; see the notes after them."], "reacting_bonds": {"site_and_mechanism": "the group's H moves to a surface Ge atom that is two bonds from its site", "bonds_to_form": ["H147–Ge7"], "bonds_to_break": ["Ge145–H147"]}, "outcome": "One saddle was found on the path.", "values": [{"quantity": "barrier"}, {"quantity": "reverse barrier"}, {"quantity": "reaction energy", "definition": "The energy of the path's end less that of the surface before the step. It's negative where the step releases energy. The product is the minimum in which this path ends, relaxed again from a start with unpaired spins, and may not be the lowest.", "eV": {"r²SCAN+rVV10": -0.08, "HSE06-D3(BJ)": -0.02, "rev-vdW-DF2": -0.05, "RPBE": 0.0}, "agreement": "The slab's 3 methods with dispersion agree on the sign, and span 0.06 eV.", "zero_point_term_to_add_eV": {"r²SCAN+rVV10": -0.01}}], "notes": ["A separate search over sites and conformers found no product of this equation alone that lies more than 0.05 eV below this path's."], "states": {"about": "All of these are r²SCAN+rVV10's, unless a key names another method. An atom's number is its place in the cell, and a bonded neighbour is any atom within about 1.3 times the sum of the covalent radii, which at a saddle can be a mere contact. Energies count from the surface before the step, with any arriving gas far away. An imaginary wavenumber is from DFT's curvature along a direction that the optimiser's model gave, so its size is a lower limit. Stiff vibrations are the harmonic ones above 1300 cm⁻¹, of the atoms around the reacting bonds alone. Bader's charges are left out where their basins were doubtful, and on a slab with covalent bonds between like atoms, where their signs can mislead. Löwdin's are on another scale, and are too positive by the electrons that their orbitals miss, as their mean shows. Atoms' moments are Hirshfeld's. A slab's gap and edges are those of the whole thin slab at its k-points, surface states and underside included, so they aren't the material's own. Those points omit Γ, so they can overstate even the slab's gap, and serve only to compare states. The dipole is the whole cell's, and is positive where its positive end is on top.", "in_order": [{"state": "the surface before the step", "is": "a minimum", "energy_eV": 0.0, "lengths_Å": {"H147–Ge7": 4.2, "Ge145–H147": 1.52}, "stiff_vibrations_per_cm": [2101, 2137], "bonded_neighbours_Å": {"Ge7": "Si19 2.37, Si23 2.37, Ge8 2.51", "Ge145": "H146 1.52, H147 1.52, Ge12 2.39, Ge11 2.43", "H147": "Ge145 1.52"}, "loewdin_charges_e": {"Ge7": 0.18, "Ge145": 0.27, "H147": -0.01, "mean of all atoms": 0.04}, "gap_eV": {"r²SCAN+rVV10": 0.73, "HSE06-D3(BJ)": 1.08}, "band_edges_from_the_vacuum_eV": {"r²SCAN+rVV10": {"highest_filled": -5.07, "lowest_empty": -4.34}, "HSE06-D3(BJ)": {"highest_filled": -5.17, "lowest_empty": -4.09}}, "dipole_e_Å": 0.08}, {"state": "the path's start", "is": "a minimum", "energy_eV": 0.0, "lengths_Å": {"H147–Ge7": 4.18, "Ge145–H147": 1.52}}, {"state": "the saddle", "is": "a saddle", "energy_eV": 1.04, "lengths_Å": {"H147–Ge7": 1.77, "Ge145–H147": 1.99}, "angles_deg": {"Ge145–H147–Ge7": 134}, "imaginary_wavenumber_per_cm": 809, "stiff_vibrations_per_cm": [1912], "bonded_neighbours_Å": {"Ge7": "H147 1.77, Si23 2.39, Si19 2.44, Ge8 2.57", "Ge145": "H146 1.57, Ge11 2.43, Ge12 2.53", "H147": "Ge7 1.77"}, "loewdin_charges_e": {"Ge7": 0.06, "Ge145": 0.17, "H147": -0.01, "mean of all atoms": 0.04}, "gap_eV": {"r²SCAN+rVV10": 0.62, "HSE06-D3(BJ)": 0.9}, "dipole_e_Å": -0.03}, {"state": "the path's end", "is": "a minimum", "energy_eV": -0.08, "lengths_Å": {"H147–Ge7": 1.53, "Ge145–H147": 4.3}, "stiff_vibrations_per_cm": [1862, 2068], "bonded_neighbours_Å": {"Ge7": "H147 1.53, Si23 2.38, Si19 2.38, Ge8 2.51", "Ge145": "H146 1.59, Ge11 2.46, Ge12 2.48", "H147": "Ge7 1.53"}, "loewdin_charges_e": {"Ge7": 0.07, "Ge145": 0.01, "H147": -0.01, "mean of all atoms": 0.04}, "moments_muB": {"cell": 0.0, "Ge8": 0.49, "Ge12": -0.22, "Ge11": -0.22, "Ge145": -0.12}, "gap_eV": {"r²SCAN+rVV10": 0.57, "HSE06-D3(BJ)": 0.86}, "dipole_e_Å": -0.12}]}, "structures": {"about": "Positions in Å of the reacting groups and the atoms that hold them, with the vacuum along +z. The slab is periodic in its plane, so two bonded atoms may be printed a cell apart. The minima and saddles are r²SCAN+rVV10's.", "the path's start": "Ge7 8.69 3.79 14.66; Ge8 11.08 3.83 15.43; Ge11 8.28 7.69 15.03; Ge12 10.96 7.69 14.88; Si19 7.77 1.79 13.79; Si23 7.77 5.77 13.75; Ge145 9.77 7.67 16.96; H146 9.65 8.94 17.80; H147 9.66 6.39 17.78", "the saddle": "Ge7 8.57 4.00 14.99; Ge8 11.11 3.86 15.34; Ge11 8.16 7.67 14.89; Ge12 10.85 7.57 14.82; Si19 7.78 1.96 13.91; Si23 7.75 5.76 13.60; Ge145 9.43 6.84 16.79; H146 9.26 7.87 17.95; H147 8.58 5.07 16.40", "the path's end": "Ge7 8.29 3.81 15.02; Ge8 10.79 3.86 15.03; Ge11 8.25 7.67 15.07; Ge12 11.01 7.72 14.99; Si19 7.78 1.82 13.80; Si23 7.75 5.75 13.76; Ge145 9.67 7.65 17.08; H146 9.64 9.23 17.10; H147 7.77 3.84 16.46"}, "notes_on_the_results": {"doubts": ["A further relaxation, which began with an unpaired electron on each lone dangling bond, lowered the path's end by 0.07 eV in r²SCAN+rVV10, and the values use that form. The way to it wasn't calculated, and any other state with two such bonds may be too high by about as much."]}, "run_times": ["relaxations with the learned potential PET-MAD and D3(BJ) (147 atoms): 48 s on 8 vCPUs (AMD EPYC).", "r²SCAN+rVV10 relaxation in our DFT code, with the learned potential PET-MAD choosing the steps, 9 runs (147 to 149 atoms): 75 to 728 s each on 16 vCPUs (AMD EPYC, Intel Xeon).", "r²SCAN+rVV10 single point in our DFT code, with a search for lower electronic states, 10 runs (147 atoms): 144 to 677 s each on 16 vCPUs (AMD EPYC, AMD EPYC 9755, Intel Xeon).", "search for the step's paths with the learned potential PET-MAD and D3(BJ) (147 atoms): 808 s on 16 vCPUs (AMD EPYC).", "r²SCAN+rVV10 search for saddles and their ends in our DFT code, with the learned potential PET-MAD choosing the steps (147 atoms): 1,267 s on 16 vCPUs (AMD EPYC).", "rev-vdW-DF2 single point in our DFT code, with a search for lower electronic states (147 atoms): 92 s on 16 vCPUs (AMD EPYC).", "RPBE single point in our DFT code, with a search for lower electronic states (147 atoms): 101 s on 16 vCPUs (AMD EPYC).", "HSE06-D3(BJ) single point in our DFT code, with a search for lower electronic states (147 atoms): 24 s on one H200.", "rev-vdW-DF2 single points on 2 structures in our DFT code, with a search for lower electronic states (147 atoms): 236 s on 16 vCPUs (AMD EPYC).", "RPBE single points on 2 structures in our DFT code, with a search for lower electronic states (147 atoms): 281 s on 16 vCPUs (Intel Xeon).", "HSE06-D3(BJ) single points on 2 structures in our DFT code, with a search for lower electronic states (147 atoms): 1,240 s on 16 vCPUs (AMD EPYC).", "r²SCAN+rVV10 force constants by finite differences in our DFT code, 3 runs (147 atoms): 931 to 3,978 s each on 16 vCPUs (AMD EPYC, Intel Xeon).", "search for the lowest product with the learned potential PET-MAD and D3(BJ) (147 atoms): 360 s on 16 vCPUs (AMD EPYC)."]}